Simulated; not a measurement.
{"formula": "Nb3O2Cl5", "space_group": "Pnnm", "property": "relaxed structure and formation energy", "method": {"name": "r²SCAN", "program": "dft", "known_error": "On oxides and halides in our tests, it missed measured formation enthalpies by 0.07 eV per atom and volumes by 1% on average. Its competing phases and elements may have used any of our builds. Put on one zero, their energies agreed within 0.13 meV per atom in nine of ten, but about one magnetic run in fifty ended in another state."}, "notes": ["A learned potential took the relaxation's first steps, and DFT finished it. No distortion of lower symmetry was looked for, except any that an order of spins or orbitals brings, so the crystal may be unstable against one.", "The hull is built from a list of measured and predicted phases of these elements, in the same method. Most of those were relaxed by a learned potential and then loosely by DFT, which in a few left the potential's cell as it was.", "In our tests the cohesive energies of 22 transition metals missed by 0.4 eV per atom on average, and a compound carries its elements' errors in proportion.", "A label such as Nb1 counts that element's sites, in the structure's order.", "The formation energy is relative to bcc Nb, O₂ molecules and Cl₂ molecules.", "Our list of phases has no other structure of this formula, so none was compared."], "structure": {"cell": {"a": 8.091, "b": 14.679, "c": 6.728}, "sites": [["Nb", "4g", 0.027, 0.136, 0], ["Nb", "8h", 0.2388, 0.2399, 0.2104], ["O", "8h", 0.0098, 0.7738, 0.2204], ["Cl", "4e", 0, 0, 0.2385], ["Cl", "4g", 0.2094, 0.3725, 0], ["Cl", "4g", 0.2277, 0.6305, 0], ["Cl", "4g", 0.2946, 0.8578, 0], ["Cl", "4g", 0.3273, 0.1123, 0]], "relaxed_in": "r²SCAN", "before_relaxation": {"source": "a measured one from the Crystallography Open Database", "space_group": "Pnnm", "cell": {"a": 8.06, "b": 14.496, "c": 6.695}, "sites": [["Nb", "4g", 0.0253, 0.1348, 0], ["Nb", "8h", 0.2397, 0.2401, 0.2126], ["O", "8h", 0.0088, 0.7741, 0.2215], ["Cl", "4e", 0, 0, 0.2418], ["Cl", "4g", 0.2109, 0.3736, 0], ["Cl", "4g", 0.2255, 0.6287, 0], ["Cl", "4g", 0.295, 0.8591, 0], ["Cl", "4g", 0.3269, 0.1111, 0]]}}, "values": {"formation_energy_eV_per_atom": -1.958, "energy_above_hull_meV_per_atom": 0, "cohesive_energy_eV_per_atom": 5.1, "band_gap_eV": 1.08, "gap_is_direct": false, "least_direct_gap_eV": 1.1, "density_g_per_cm3": 4.06, "volume_Å3_per_atom": 19.98, "magnetic_order": "none", "dimensions_of_bonding": 3, "is_polar": false, "nearest_neighbours_Å": {"Nb–O": 2.01, "Nb–Cl": 2.42}, "neighbours": {"Nb1": "2 O at 2.01 Å (95° apart), 4 Cl (1 at 2.45, 2 at 2.57 and 1 at 2.60 Å) and 2 Nb at 2.70 Å [NbO₂Cl₄ octahedron, angles 77 to 104°]", "Nb2": "2 O at 2.02 and 2.14 Å (164° apart), 4 Cl at 2.42 to 2.62 Å and 2 Nb at 2.70 and 2.83 Å [NbO₂Cl₄ octahedron, angles 78 to 108°]", "O": "3 Nb (1 at 2.01, 1 at 2.02 and 1 at 2.14 Å)", "Cl1 and Cl3": "2 Nb at 2.54 to 2.57 Å (100 to 103° apart)", "Cl2": "2 Nb at 2.42 Å (72° apart)", "Cl4": "3 Nb (1 at 2.60 and 2 at 2.62 Å)", "Cl5": "3 Nb at 2.45 Å"}, "lowest_mixture_of_other_formulas": [{"formula": "Nb3Cl8", "space_group": "P-3m1", "share_of_atoms": 0.688, "formation_energy_eV_per_atom": -1.587, "structure_is_from": "the Materials Project"}, {"formula": "NbO2", "space_group": "I4_1/a", "share_of_atoms": 0.188, "formation_energy_eV_per_atom": -2.793, "structure_is_from": "the Materials Project"}, {"formula": "Nb2O3", "space_group": "R-3", "share_of_atoms": 0.125, "formation_energy_eV_per_atom": -2.586, "structure_is_by_analogy": true}], "energy_above_that_mixture_meV_per_atom": -20}, "measured": ["Measured at an unlisted temperature: a = 8.060 Å, b = 14.496 Å and c = 6.695 Å (Gulo and Perrin, Materials Research Bulletin 35, 253, 2000; COD 1526213). The relaxed volume is 2.1% larger. In the measured cell, the relaxed fractional coordinates put every atom within 0.04 Å of its measured place.", "Measured: density 4.14 g/cm³ (single crystal, 295 K, X-ray density, single-crystal X-ray diffraction).", "Measured: volume 19.56 Å³/atom (diffraction)."], "notes_on_the_results": {"notes": ["Through its 2 O and 4 Cl, Nb1 shares edges with 5 Nb. Through its 2 O and 4 Cl, Nb2 shares edges with 4 Nb, and corners with 2 Nb (Nb–O–Nb 158°).", "The relaxed crystal is itself among the listed phases, one from the Materials Project, and the Materials Project or the COD lists a sample in its space group.", "No lower state came from starting with parallel or opposed spins.", "The band gap is indirect, from a point near k = (0.22, 0, 0) to Γ. At their nearest, the two edges' k-points lie 0.17 Å⁻¹ apart. The least direct gap lies at Γ. Here k is in the reciprocal axes of the conventional cell.", "At its size, the gap in r²SCAN is typically 20 to 40% too narrow, by our tests, and can be under half the real one."]}, "run_times": {"relaxation_and_ground_state": ["The learned potential PET-MAD, first guess at the structure, which DFT may not use (40 atoms): 15 s on 4 vCPUs (AMD EPYC).", "r²SCAN single point, 3 runs (40 atoms): from 14 s (8 k-points, spin-polarised, light settings) to 18 s (18 k-points, spin-polarised) on 16 vCPUs (AMD EPYC), summing to 48 s.", "r²SCAN single point (40 atoms, 8 k-points, light settings): 19 s on 4 vCPUs (AMD EPYC).", "r²SCAN relaxation (40 atoms, 18 k-points, 7 steps): 22 s on 16 vCPUs (AMD EPYC).", "r²SCAN single point with band energies, 2 runs (40 atoms, 18 k-points): 21 s (bands at 19 k-points) and 37 s (bands at 73 k-points) on 16 vCPUs (AMD EPYC).", "Together these used 36 vCPU-minutes."]}}